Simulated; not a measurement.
{"formula": "RbScAu2Sb2", "space_group": "P-3m1", "property": "Mössbauer parameters", "of": {"nucleus": "121Sb"}, "method": {"name": "r²SCAN+rVV10", "program": "dft", "known_error": "In our tests its isomer shifts missed 16 measured ones by 0.5 mm/s on average, and its quadrupole couplings missed 83 measured ones of various elements, three of them Sb's, by 10% in the median."}, "notes": ["The parameters are for atoms at rest. Velocities are for the γ ray of 37.13 keV. The coupling is eQVzz, for the ground level's tabulated quadrupole moment Q of −543 mb (Stone, IAEA, INDC(NDS)-0833, 2021).", "The isomer shift is against InSb, from the density at the nucleus by a straight line that is fitted to the measured shifts of 16 sites. In our tests that line put InSb itself at +0.47 mm/s, and not at zero. How well it ranks similar crystals hasn't been tested.", "Spin–orbit coupling is left out, which can move the gradients at and beside Au and Sb. In our tests it moved some heavy elements' by next to nothing, and Bi's in Bi₂Se₃ by over half."], "values": {"sites": {"Sb": {"isomer_shift_mm_per_s": 0.55, "quadrupole_coupling_mm_per_s": 6.62, "Vzz_1e21_V_per_m2": -15.1, "asymmetry": 0, "Vzz_axis": "along c"}}}, "structure": {"cell": {"a": 4.554, "c": 9.119}, "sites": [["Rb", "1a", 0, 0, 0], ["Sc", "1b", 0, 0, 0.5], ["Au", "2d", "1/3", "2/3", 0.3511], ["Sb", "2d", "1/3", "2/3", 0.7189]], "relaxed_in": "r²SCAN+rVV10", "starting_structure": "a calculated one from the Alexandria database"}, "ground_state": {"method": "r²SCAN+rVV10", "program": "dft", "energy_above_hull_meV_per_atom": 0, "magnetic_order": "none"}, "notes_on_the_results": {"notes": ["By Löwdin's projections, Sb's valence shell holds 1.72 s and 4.04 p electrons, of which the p orbital along the axis of Vzz holds 1.48 electrons, and the two across it 1.28 each on average. These counts move charge from anions to cations, so they compare only between sites with like neighbours, and to about 0.03 electron. In our tests an imbalance of under 0.2 electron followed the gradient poorly. In a few test crystals an s electron was worth about −19 mm/s of shift, and a p electron +1."]}, "run_times": {"this_property": ["r²SCAN+rVV10 single point with electric field gradients, 2 runs (6 atoms): 15 s (2,916 k-points) and 15 s (1,344 k-points) on 16 vCPUs (Intel Xeon).", "r²SCAN+rVV10 single point (6 atoms, 576 k-points): 29 s on 4 vCPUs (Intel Xeon).", "Together these used 9.9 vCPU-minutes."]}}